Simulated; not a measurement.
{"formula": "Y4Ni3Cu", "space_group": "Pmm2", "property": "surface energy and work function", "of": {"face": "(0 0 1)", "terminations": ["Y, with Cu at 0.74 Å beneath it as cut", "Y, with Ni at 0.64 Å beneath it as cut"]}, "method": {"name": "r²SCAN on a slab", "program": "dft", "known_error": "In our r²SCAN tests, work functions were 0.2 eV too low on average and up to 0.7 (37 faces of 16 crystals), and five elements' mean surface energies within 21% of measurement; compounds' are untested."}, "notes": ["The slab has no spin, so any moment that Ni would take up at the face is left out.", "The surface stress is rough: in our test on one face of a metal, it went from 0.8 to 1.9 N/m with the mesh and the thickness.", "The cut breaks 25.0 Y–Y (3.66 Å), 6.2 Y–Cu (3.04 Å) and 6.2 Y–Ni (2.95 Å) bonds per nm², for the two new faces together.", "The slab's two sides differ, so its energy and stress are their means, and any pair of numbers is in the order of the terminations.", "The slab is bare and stoichiometric. A learned potential (PET-OMat) chose its cut and starting positions, from which r²SCAN relaxed it, with its middle held. A reconstruction may have been missed, and no other thickness was tried."], "structure": {"cell": {"a": 3.754, "b": 4.263, "c": 10.187}, "sites": [["Y", "1a", 0, 0, 0], ["Y", "1b", 0, 0.5, 0.2851], ["Y", "1c", 0.5, 0, 0.5023], ["Y", "1d", 0.5, 0.5, 0.774], ["Ni", "1a", 0, 0, 0.7106], ["Ni", "1b", 0, 0.5, 0.5696], ["Ni", "1c", 0.5, 0, 0.2096], ["Cu", "1d", 0.5, 0.5, 0.0723]], "relaxed_in": "r²SCAN", "starting_structure": "a calculated one from the Alexandria database", "slab": {"atoms": 16, "thickness_A": 20.4, "surface_cell": {"a": 3.75, "b": 4.26, "gamma": 90.0}}}, "values": {"mean_surface_energy_J_per_m2": 0.95, "work_function_eV": [2.81, 2.79], "mean_tensile_surface_stress_averaged_over_directions_N_per_m": 1.0, "outer_atoms_move_out_from_slab_middle_A": [{"Y": -0.09}, {"Y": -0.01}]}, "ground_state": {"method": "r²SCAN", "program": "dft", "energy_above_hull_meV_per_atom": 3, "magnetic_order": "none"}, "notes_on_the_results": {"notes": ["Another cut of this face gives 0.99 J/m², as the mean of its two sides."]}, "run_times": {"this_property": ["The learned potential PET-OMat, first guess at the structure, which DFT may not use (8 atoms): 8 s on 4 vCPUs (Intel Xeon).", "The learned potential PET-OMat, screening and relaxations of candidate slabs, 3 runs (at most 112 atoms): from 23 s (1 face) to 4.7 min (12 faces) on 16 vCPUs (AMD EPYC), summing to 6.1 min.", "r²SCAN relaxation in a fixed cell, 5 runs (cell with vacuum, 4 steps): from 24 s (16 atoms, 90 k-points) to 1.7 min (24 atoms, 40 k-points) on 16 vCPUs, summing to 5.5 min.", "r²SCAN single point, 8 runs: from 20 s (8 atoms, 1,365 k-points) to 1.7 min (24 atoms, 75 k-points, cell with vacuum) on 16 vCPUs, summing to 6.0 min.", "Together these used 4.7 vCPU-hours.", "These runs were for 5 cuts of its faces together."]}}